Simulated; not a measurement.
{"formula": "C4H18B10N2", "space_group": "C2/c", "property": "orbital make-up of the electronic states", "method": {"name": "r²SCAN+rVV10, with Löwdin's projections of the states", "program": "our DFT code", "known_error": "In our tests on 61 crystals, our DFT code and VASP agreed within 0.05 eV on a centre and 1 point on a share nine times in ten, but another choice of orbitals often changes a share by 10 to 60% of itself, and typically moves a centre by 0.1 eV, or by 0.3 for an early metal's d and 0.7 for a metal's p."}, "notes": ["Our DFT code projects the states on free atoms' orbitals, made orthogonal by Löwdin's method, and our own script averages over energy, so counts and shares are approximate.", "A shell's centre is the mean energy of the middle 80% of its filled states, over all its element's atoms, and its marks are the means around their 10% and 90% points. Its count includes its share of the bonds, so a formally empty shell has one too.", "Energies are from the valence-band top, and states are counted down to −12 eV. A shell may have gaps between its marks, so its centre is a mean and needn't be a level. Weight in a distant band can pull a mark far out, and the centre too.", "The shares of the highest filled and the lowest empty state are means over any states that are degenerate with them. Those within 0.3 eV can differ, since a flatter band nearby can outweigh that state.", "The rest of the states lies in shells that aren't named, such as most elements' outer s, or in no orbital, as between the atoms.", "The remaining notes are on the crystal's structure and ground state.", "In a crystal of molecules, the gap in r²SCAN+rVV10 was typically 35 to 45% narrower than by G₀W₀ in our tests."], "caution": "Some of these results are doubtful; see the notes after them.", "values": {"filled_shells": {"C 2p": {"electrons_per_atom": 2.7, "centre_eV": -6.77, "lower_mark_eV": -8.2, "upper_mark_eV": -3.9}, "H 1s": {"electrons_per_atom": 0.8, "centre_eV": -4.9, "lower_mark_eV": -8.8, "upper_mark_eV": -2.3}, "B 2p": {"electrons_per_atom": 2.4, "centre_eV": -4.09, "lower_mark_eV": -9.1, "upper_mark_eV": -1.3}, "N 2p": {"electrons_per_atom": 3.6, "centre_eV": -6.78, "lower_mark_eV": -11.5, "upper_mark_eV": -4.2}}, "shares_within_0.3_eV_of_the_valence_band_top_percent": {"B 2p": 84, "C 2p": 9, "H 1s": 5, "N 2p": 1, "the rest": 2}, "shares_within_0.3_eV_of_the_conduction_band_bottom_percent": {"C 2p": 42, "N 2p": 23, "B 2p": 17, "H 1s": 13, "the rest": 5}, "shares_of_the_highest_filled_state_percent": {"B 2p": 84, "C 2p": 8, "H 1s": 5, "N 2p": 1, "the rest": 1}, "shares_of_the_lowest_empty_state_percent": {"C 2p": 41, "N 2p": 23, "B 2p": 19, "H 1s": 13, "the rest": 4}}, "structure": {"cell": {"a": 15.005, "b": 10.859, "c": 7.677, "beta": 112.27}, "sites": [["C", "8f", 0.2041, 0.097, 0.3178], ["C", "8f", 0.2271, 0.4194, 0.4943], ["H", "8f", 0.0511, 0.0385, 0.8922], ["H", "8f", 0.0595, 0.2192, 0.4282], ["H", "8f", 0.0785, 0.4409, 0.6775], ["H", "8f", 0.0819, 0.1285, 0.6761], ["H", "8f", 0.1171, 0.3464, 0.073], ["H", "8f", 0.1606, 0.3705, 0.4781], ["H", "8f", 0.2068, 0.219, 0.8308], ["H", "8f", 0.2102, 0.4828, 0.9676], ["H", "8f", 0.2435, 0.1161, 0.6061], ["B", "8f", 0.0336, 0.2155, 0.5572], ["B", "8f", 0.0485, 0.3447, 0.7067], ["B", "8f", 0.0674, 0.2929, 0.9346], ["B", "8f", 0.0799, 0.1344, 0.9698], ["B", "8f", 0.123, 0.215, 0.8024], ["N", "8f", 0.1499, 0.1116, 0.1665]], "relaxed_in": "r²SCAN+rVV10", "starting_structure": "a measured one from the Crystallography Open Database"}, "ground_state": {"method": "r²SCAN+rVV10", "program": "our DFT code", "energy_above_hull_meV_per_atom": 253, "magnetic_order": "none"}, "notes_on_the_results": {"notes": ["What a shell has below the lowest energy that is counted, as in the 2s bands of N, O and F, is left out, so its count can be short. That limit may run through a band here, so the marks and centres of N 2p may depend on it."]}, "run_times": {"this_property": ["Our DFT code, r²SCAN+rVV10 single point with density of states (68 atoms, 36 k-points, 392-point k-mesh for the density of states): 91 s on 16 vCPUs (AMD EPYC)."]}}